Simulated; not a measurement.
{"formula": "RbZnSbCl6", "space_group": "P312", "property": "effective masses", "method": {"name": "r²SCAN+rVV10 without spin–orbit coupling or phonons, as the bare bands' conductivity masses, averaged over each edge's carriers at 300 K", "program": "The DFT code and BoltzTraP2 26.3.1", "known_error": "We have no test on bands as narrow as its holes', whose masses depend strongly on the functional, and whose real carriers often hop as small polarons, while in our tests the electrons' masses of 12 semiconductors were 8% off HSE06's."}, "notes": ["A carrier's mass is the harmonic mean over directions.", "The distance to the next band is the least at one k-point, among the states within 0.1 eV of the edge.", "Spin–orbit coupling on its heavy atoms can change the masses markedly.", "Coordinates of k are in the reciprocal axes of the conventional cell.", "The remaining notes are on the crystal's structure and ground state.", "The gap of a halide in r²SCAN+rVV10 is typically 25 to 35% too narrow, by our tests.", "With spin–orbit coupling a gap in r²SCAN+rVV10 is usually too narrow, so it needn't be nearer the real one than the gap without."], "values": {"electron_mass_mₑ": 1.7, "electron_masses_by_direction_mₑ": {"in the ab plane": 1.3, "along c": 4.7}, "electron_density_of_states_mass_mₑ": 1.8, "effective_density_of_conduction_states_at_300_K_per_cm3": 5.9e+19, "conduction_bottom_at": "A", "distance_to_the_next_conduction_band_eV": 0.19, "hole_mass_mₑ": 22, "hole_masses_by_direction_mₑ": {"in the ab plane": 21, "along c": 24}, "hole_density_of_states_mass_mₑ": 26, "effective_density_of_valence_states_at_300_K_per_cm3": 3.3e+21, "valence_top_at": "near k = (0.57, −0.29, 0.28)", "distance_to_the_next_valence_band_eV": 1.11}, "structure": {"cell": {"a": 6.649, "c": 7.121}, "sites": [["Rb", "1a", 0, 0, 0], ["Zn", "1d", "1/3", "2/3", 0.5], ["Sb", "1f", "2/3", "1/3", 0.5], ["Cl", "6l", 0.0225, 0.3801, 0.2956]], "relaxed_in": "r²SCAN+rVV10", "starting_structure": "a calculated one from the Alexandria database"}, "ground_state": {"method": "r²SCAN+rVV10", "program": "dft", "energy_above_hull_meV_per_atom": 58, "magnetic_order": "none"}, "run_times": {"this_property": ["r²SCAN+rVV10 single point with band energies, 3 runs (9 atoms, 4×4×4 k-mesh): from 14 s (bands at 1 k-point) to 32 s (bands at 40 k-points) on 4 vCPUs (Intel Xeon), summing to 66 s.", "r²SCAN+rVV10 single point with band energies, 3 runs (9 atoms, 4×4×4 k-mesh): from 17 s (bands at 320 k-points) to 21 s (bands at 180 k-points) on 16 vCPUs (Intel Xeon), summing to 56 s.", "BoltzTraP2, band interpolation and Boltzmann transport (9 atoms, 3 bands, 209 irreducible k-points): 4 s on 4 vCPUs (AMD EPYC).", "Together these used 20 vCPU-minutes."]}}